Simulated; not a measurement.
{"formula": "C14H14Cl2Zr", "space_group": "C2/c", "property": "Bader charges", "method": {"name": "r²SCAN+rVV10, with Bader's analysis of the density", "program": "our DFT code", "known_error": "In our tests on over 100 crystals, our DFT code's and VASP's mean charges of an element differed by 0.01 e in the median, and by about 0.3 e at most, in perchlorates, where our DFT code's match a calculation with all the electrons."}, "notes": ["Sites are numbered by element in the order of the structure's list, and are given only where an element's atoms differ by 0.05 e or more.", "A Bader charge is not an oxidation state: in a salt it's usually smaller, and in an alloy it also counts how the atoms share the space.", "Our own script averages the atoms' charges, and gives any maximum of the density on a bond between two like atoms of a non-metal or metalloid to those atoms.", "The remaining notes are on the crystal's structure and ground state.", "In a crystal of molecules, the gap in r²SCAN+rVV10 was typically 35 to 45% narrower than by G₀W₀ in our tests."], "structure": {"cell": {"a": 14.402, "b": 6.576, "c": 14.064, "beta": 103.25}, "sites": [["Zr", "4e", 0, 0.2176, 0.25], ["C", "8f", 0.039, 0.4626, 0.3879], ["C", "8f", 0.0674, 0.272, 0.4311], ["C", "8f", 0.1004, 0.4888, 0.8252], ["C", "8f", 0.1452, 0.1989, 0.3947], ["C", "8f", 0.1645, 0.3485, 0.3281], ["C", "8f", 0.194, 0.0069, 0.4205], ["C", "8f", 0.2244, 0.4554, 0.1028], ["H", "8f", 0.0181, 0.4428, 0.599], ["H", "8f", 0.0354, 0.1917, 0.4824], ["H", "8f", 0.0978, 0.3511, 0.7827], ["H", "8f", 0.1594, 0.099, 0.9608], ["H", "8f", 0.1885, 0.4397, 0.6419], ["H", "8f", 0.1916, 0.3083, 0.0842], ["H", "8f", 0.219, 0.3384, 0.2869], ["Cl", "8f", 0.0901, 0.0267, 0.6743]], "relaxed_in": "r²SCAN+rVV10", "starting_structure": "a measured one from the Crystallography Open Database"}, "values": {"mean_charges_e": {"Zr": 2.16, "C": -0.13, "H": 0.08, "Cl": -0.68}, "charges_of_unlike_sites_e": {"C1": -0.21, "C2": -0.16, "C3": -0.19, "C4": -0.12, "C5": -0.18, "C6": -0.02, "C7": -0.07, "H1": 0.09, "H2": 0.1, "H3": 0.11, "H4": 0.05, "H5": 0.04, "H6": 0.05, "H7": 0.11}, "mean_basin_volumes_Å3": {"Zr": 12.4, "C": 11.1, "H": 6.5, "Cl": 32.5}}, "ground_state": {"method": "r²SCAN+rVV10", "program": "our DFT code", "energy_above_hull_meV_per_atom": 157, "magnetic_order": "none"}, "run_times": {"this_property": ["Our DFT code, r²SCAN+rVV10 single point with Bader charges (62 atoms, 72 k-points): 80 s on 16 vCPUs (Intel Xeon)."]}}